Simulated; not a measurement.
{"fragment": "CH2CHC", "formula": "C3H3", "face": "Mo₅Si₃(110)", "about": "Part of a network of reactions for the thermal atomic layer deposition of Mo5Si3 on itself. The slab was cut from the crystal at rev-vdW-DF2's lattice (a = 9.661, c = 4.905 Å), and is 6.8 Å thick, with its lowest 39% of atoms held and Si outermost. In rev-vdW-DF2 it had the lowest surface energy of 18 endings of 3 low-index faces that aren't polar, each in its smallest cell, at chemical potentials midway between those of the film's equilibria with its two neighbouring solids. In rev-vdW-DF2's tests of this slab with Cl, CO and an adatom, a finer k-mesh than the energies' moved an energy of adsorption by up to 0.01 eV (0.7%), a wider cell (where the site was the same) by 0.010 eV (0.5%), and more held layers by 0.11 eV (5.8%), where the percentages are of those energies' mean size.", "method": "Plane-wave PAW DFT. rev-vdW-DF2 made the structures and vibrations, from starts that learned potentials proposed, and r²SCAN+rVV10, optB88-vdW and RPBE are single points on those structures. optB88-vdW is close kin to rev-vdW-DF2, so their agreement shows little, and RPBE has no dispersion, so it binds large fragments too weakly. A star marks what is adsorbed. Each fragment is alone in its cell on a clean face, where a film that grows is crowded and rough. Energies are electronic, with no zero-point energy unless they say so. The slab is Mo30Si24, with its lowest 21 atoms held, in a cell of 1.01 nm² by 22.5 Å, with a dipole correction. Its k-mesh is 2×2 shifted for structures and 3×3 for energies, which are extrapolated from a Gaussian smearing of 0.2 eV. Each energy had a search for lower electronic states. rev-vdW-DF2's also tested for a magnet, and the other methods have spin only where it found one. Free molecules and solids were relaxed in rev-vdW-DF2 too, in cells and meshes of their own, and each method has one cutoff for them and the slab. Atoms count as bonded within 1.22 times the sum of their covalent radii plus 0.1 Å, and hollows of different stacking aren't told apart. Wavenumbers are with the slab held still, so by the reduced mass the stretch of a bond to one of its atoms is too low, by up to about half where that atom is much the lighter.", "search": "The learned potential PET-MAD relaxed 112 starts, which were made by docking it at random sites. It then tried 64 changes to the lowest. Another learned potential relaxed 144 more starts. DFT relaxed 3 of the proposed structures.", "known_errors": ["Against 9 binding energies of H, O and small molecules on Ru, Rh and Ir, derived from measurements, the mean absolute error was 0.33 eV (29% of the mean size) in rev-vdW-DF2, 0.49 (43%) in r²SCAN+rVV10, 0.33 (29%) in optB88-vdW and 0.29 (25%) in RPBE. In rev-vdW-DF2, all of them were too strong. RPBE's error is mostly that of NH₃ and two alkanes, which it binds too weakly or not at all. In rev-vdW-DF2, 7 differences between them of over 0.2 eV (0.61 on average) were 25% off, and 100% had the right sign. So rev-vdW-DF2 missed our pass mark (0.2 eV and 25%, with differences under 50% off and 85% right in sign). Trends between faces are barely tested. No measured case had a halogen, a precursor or a large ligand, or was on Mo or a compound.", "A random 75 early fragments were searched again, about three times as hard and from another seed. In rev-vdW-DF2 that found a state over 0.1 eV lower (3% of a mean formation energy) in 6 of them, by at most 0.8 eV. The larger ones among them had had about 50 to 65 starts on PET-MAD, where later ones have 112."], "first_starts_that_became_something_else_on_PET-MAD": {"CH2CC* + H*": 1, "cyclo[CCH2CH]*": 1}, "formation_energy_eV": {"reaction": "3 CH4(g) → CH2CHC* + 4.5 H2(g)", "rev-vdW-DF2": 2.87, "r²SCAN+rVV10": 3.26, "optB88-vdW": 2.9, "RPBE": 3.93, "range": "1.06 eV, 33% of their mean size (0.39 eV without RPBE)", "signs": "agree"}, "in_rev-vdW-DF2": {"bonded": "C to 2 Mo and 1 Si; C to 1 Mo; C to 1 Si", "bonds_to_the_slab_Å": {"C1–Si(s)": [1.92], "C1–Mo(s)": [2.1, 2.25], "C2–Mo(s)": [2.36], "C4–Si(s)": [1.95]}, "own_bonds_Å": {"C1–C2": 1.4, "C2–H3": 1.1, "C2–C4": 1.52, "C4–H5": 1.1, "C4–H6": 1.1}, "bader_charge_e": -1.72, "bader_charges_e": {"C1": -1.1, "C2": -0.13, "H3": 0.04, "C4": -0.58, "H5": 0.03, "H6": 0.03}, "work_function_eV": {"clean": 4.92, "with_it": 4.58}, "d_band_centre_of_the_bonded_atoms_when_clean_eV": -0.32, "largest_move_of_a_slab_atom_Å": 0.14, "poses_and_their_eV_above_it_on_the_structures_mesh": [["C to 2 Mo and 1 Si; C to 1 Mo; C to 1 Si", 0.0], ["C to 2 Mo and 1 Si; C to 1 Mo (×2)", 0.14], ["C to 1 Mo and 2 Si; C to 1 Mo; C to 2 Mo", 0.17]], "structure_Å": "C1 0.00 0.00 0.36; C2 -0.32 -1.06 1.22; H3 0.51 -1.54 1.76; C4 -1.71 -1.46 1.68; H5 -2.32 -0.59 1.99; H6 -1.67 -2.17 2.51; Si(s) -1.14 1.03 -0.79; Mo(s) 1.63 0.36 -0.92; Mo(s) -0.12 -1.76 -1.03; Si(s) -2.53 -2.26 0.10"}, "run_times": ["a search for a fragment's poses with the learned potential PET-MAD (60 atoms): 271 s on 16 vCPUs (Intel Xeon).", "relaxations with a learned potential, and not DFT (60 atoms): 17 s on one shared H100.", "rev-vdW-DF2 relaxation of a slab, 4 runs (54 to 60 atoms): 20 to 142 s each on 16 vCPUs (AMD EPYC, Intel Xeon).", "rev-vdW-DF2 single point on a slab, with a search for lower electronic states, 3 runs (54 to 60 atoms): 14 to 216 s each on 16 vCPUs (AMD EPYC, Intel Xeon).", "r²SCAN+rVV10 single point on a slab, with a search for lower electronic states, 2 runs (54 to 60 atoms): 90 to 105 s each on 16 vCPUs (AMD EPYC, Intel Xeon).", "optB88-vdW single point on a slab, with a search for lower electronic states, 2 runs (54 to 60 atoms): 19 to 79 s each on 16 vCPUs (AMD EPYC, Intel Xeon).", "RPBE single point on a slab, with a search for lower electronic states, 2 runs (54 to 60 atoms): 16 to 24 s each on 16 vCPUs (AMD EPYC).", "rev-vdW-DF2 force constants of an adsorbate by finite differences in the DFT code (60 atoms): 811 s on 16 vCPUs (Intel Xeon)."]}